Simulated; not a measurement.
{"formula": "Ag6TaVSe8", "space_group": "P-4m2", "property": "band gap under pressure", "method": {"name": "r²SCAN+rVV10, from cells of slightly less and more volume with the shape and atoms relaxed, at 0 K", "program": "dft", "known_error": "In our tests of r²SCAN on nine mostly stiff crystals without moments, the gap's dE/d ln V was on average 1.0 eV from the measured one and its dE/dP 7 meV per GPa, though a soft crystal's error per GPa can be many times that."}, "notes": ["The slopes leave out spin–orbit coupling, which can change them.", "The remaining notes are on the crystal's structure and ground state.", "r²SCAN+rVV10 puts Cu's and Ag's filled d levels too high, so such a compound's gap is typically 0.6 to 1.1 eV too narrow, and can close."], "caution": "Some of these results are doubtful; see the notes after them.", "values": {"gap_slope_with_pressure_meV_per_GPa": 26.5, "gap_slope_with_log_volume_eV": -0.64, "least_direct_gap_slope_with_log_volume_eV": null, "hydrostatic_bulk_modulus_GPa": 24.0}, "structure": {"cell": {"a": 8.651, "c": 6.121}, "sites": [["Ag", "1a", 0, 0, 0], ["Ag", "1b", 0.5, 0.5, 0], ["Ag", "4i", 0.2489, 0.2489, 0.5], ["Ta", "1c", 0.5, 0.5, 0.5], ["V", "1d", 0, 0, 0.5], ["Se", "4j", 0.2249, 0, 0.2743], ["Se", "4k", 0.2661, 0.5, 0.2669]], "relaxed_in": "r²SCAN+rVV10", "starting_structure": "a guess, made by putting other elements into another crystal's structure, and relaxing or resizing it with learned potentials"}, "ground_state": {"method": "r²SCAN+rVV10", "program": "dft", "energy_above_hull_meV_per_atom": 44, "band_gap_eV": 0.89, "band_gap_with_spin_orbit_eV": 0.87, "magnetic_order": "none"}, "notes_on_the_results": {"notes": ["With 2% less and more volume (steps of 0.02 in ln V), and the shape and atoms relaxed, the pressure changes by +0.50 and −0.46 GPa, which is a bulk modulus of 24.0 GPa. Each 1% of volume changes a by 0.33% and c by 0.33%.", "The r²SCAN+rVV10 gap changes by +13 meV when squeezed and by −13 meV when stretched, so dE/d ln V is −0.64 eV and dE/dP is 26.5 meV per GPa.", "The least direct gap is given no slope, since the cell folds the bands of a smaller one.", "A slope of under 1 eV in the volume is within the method's error, so even its sign is unsure."]}, "run_times": {"this_property": ["r²SCAN+rVV10 relaxation in a fixed cell, 5 runs (16 atoms, 90 k-points): from 22 s (2 steps) to 39 s (4 steps) on 16 vCPUs (AMD EPYC), summing to 2.5 min.", "r²SCAN+rVV10 single point with band energies, 3 runs (16 atoms, 54 k-points): from 18 s to 19 s (both of those: bands at 36 k-points) on 16 vCPUs (AMD EPYC), summing to 55 s.", "Together these used 54 vCPU-minutes."]}}